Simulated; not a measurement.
{"formula": "CdSiP2", "space_group": "I-42d", "property": "the optical frequencies, with the atoms that move in each", "method": {"name": "lattice dynamics at Γ, starting from the crystal as relaxed in PBE+D3", "program": "our DFT code", "run_in": "PBE+D3", "as_run": ["Our DFT code calculated the vibrations at Γ by perturbation theory in PBE+D3, for the relaxed crystal."], "in_general": "The harmonic frequencies at the zone centre of the primitive cell are calculated in the ground state's own method and magnetic order, for a metal or an insulator. They leave out the longitudinal shift, anharmonicity and the rest of the zone, so they can't show that a crystal is stable. Against 15 or more crystals' measurements, r²SCAN's and HSE06's highest frequency was typically 2 or 3% off, more if soft. Our DFT code gives the force constants, or VASP the forces on displaced atoms, from which our own scripts take them. The scripts impose the crystal's symmetry and the acoustic sum rule, and find the modes."}, "notes": ["Our DFT code calculated the vibrations at Γ by perturbation theory in PBE+D3, for the relaxed crystal."], "structure": {"cell": {"a": 5.663, "c": 10.425}, "sites": [["Cd", "4a", 0, 0, 0], ["Si", "4b", 0, 0, 0.5], ["P", "8d", 0.2947, 0.25, 0.125]], "relaxed_in": "PBE+D3", "starting_structure": "a calculated one from the Open Quantum Materials Database"}, "values": {"lowest_optical_vibration_at_Γ_in_cm⁻¹": 62, "highest_vibration_at_Γ_without_the_longitudinal_shift_in_cm⁻¹": 484}, "notes_on_the_results": {"notes": ["Optical vibrations at Γ in cm⁻¹, each with the element that has the largest share of its kinetic energy: 62 (×2, 81% Cd), 86 (92% Cd), 105 (36% Cd), 151 (×2, 35% P), 244 (×2, 48% P), 283 (×2, 84% P), 294 (85% P), 294 (100% P), 307 (59% P), 323 (100% P), 382 (100% P), 447 (65% Si), 451 (×2, 62% Si), 483 (×2, 52% Si), 484 (55% P). In a polar crystal these are the transverse frequencies.", "Each element's frequency in cm⁻¹, if one of its atoms moved in every primitive cell, all in step, with the other atoms held, as a root mean square over sites and directions: Cd 123, Si 372 and P 323. The root mean square of all the frequencies at Γ, with the three acoustic ones as zero, is 301 cm⁻¹."]}, "run_times": {"this_calculation": ["Our DFT code, PBE+D3 DFPT Γ-point phonons with their ground state (8 atoms, 147 k-points): 22 s on 16 vCPUs (AMD EPYC)."]}}